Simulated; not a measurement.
{"formula": "Na3Y3NpS8", "space_group": "R-3m", "property": "magnetic ordering temperature, exchange couplings and magnons", "method": {"name": "r²SCAN linear response, with a classical Monte Carlo", "program": "The DFT code and UppASD 6.0.2", "known_error": "Our tests had too few crystals with such spins to give its error."}, "notes": ["These values belong to the calculated collinear order, which may well not be the real one, and another order would have others.", "The spins are turned slightly, with all the electrons free to relax, and the energy is mapped on E = −Σ J e·e over pairs of unit vectors, so a positive J favours parallel spins.", "The response is on a k-mesh of 24 points, with 312 empty bands and a smearing of 0.05 eV.", "The Curie–Weiss temperature is much rougher than an ordering temperature, and can have the wrong sign where couplings compete.", "With the same couplings, quantum spins S would have mean-field and Curie–Weiss temperatures (S + 1)/S times as large as these classical ones.", "The remaining notes are on the crystal's structure and ground state.", "A partly filled 5f shell has several states in r²SCAN, and a calculation can end in one that is up to 0.1 eV per atom above the lowest, with another gap and another ranking of the magnetic orders.", "The ground state's moments on neptunium are the spins alone, without the orbital moments that spin–orbit coupling brings. The real moments on neptunium, and their order, may be quite different, or they may vanish.", "r²SCAN puts the filled 5f levels of neptunium too high and the empty ones too low, so the real gap may be much wider than r²SCAN's.", "With spin–orbit coupling a gap in r²SCAN is usually too narrow, so it needn't be nearer the real one than the gap without.", "r²SCAN can choose the wrong magnetic order, or give one to a crystal that really has none."], "caution": "Some of these results are doubtful; see the notes after them.", "structure": {"cell": {"a": 7.976, "c": 19.901}, "sites": [["Na", "9d", 0.5, 0, 0.5], ["Y", "9e", 0.5, 0, 0], ["Np", "3a", 0, 0, 0], ["S", "6c", 0, 0, 0.2574], ["S", "18h", 0.164, 0.836, 0.0741]], "relaxed_in": "r²SCAN", "starting_structure": "a calculated one from the Alexandria database"}, "values": {"neel_temperature_K": null}, "ground_state": {"method": "r²SCAN", "program": "dft", "energy_above_hull_meV_per_atom": 14, "magnetic_order": "antiferromagnetic"}, "notes_on_the_results": {"notes": ["Because of the f moments of Np, none of the figures below is given as a value.", "In this calculation it is an insulator. Its spins are Np 3.00 μB, with what they induce around them. Spin–orbit coupling is left out, and the functional describes the f moments of Np badly, so what follows may be far from the truth.", "The chief couplings in meV, each with the first atom's number of such neighbours and how their spins lie: Np–Np −0.14 (6 at 7.98 Å, 67% opposed), −0.03 (6 at 8.08 Å, 67% opposed).", "All of one atom's couplings add up to: Np +0.35 meV. In such a sum each counts as positive where it favours this order. The model fades them out between 7 and 14 Å, and each sum is of the faded ones, though the chief couplings are given whole. Pairs that the crystal's symmetry relates have different couplings in this order, which no Heisenberg model on a rigid lattice would give. The couplings are therefore averaged, and then add up to: Np +0.34 meV. In the model, parallel spins lie 0.67 meV per spin above this order, with the structure held.", "Cooled in UppASD, the model ends in a spiral or canted state, 0.04 meV per spin below this order. That gain is 18.9% of the cooled state's energy. In that state the Np–Np pairs at 7.98 Å that are parallel in this order have a mean cosine of −0.71, and the Np–Np pairs at 7.98 Å that are opposed in this order have a mean cosine of −0.38. That is for the averaged couplings. With those that were calculated, a small turn lowers this order's energy markedly, so a canted state or another order may lie lower.", "In a classical Monte Carlo (UppASD) the cooled state orders at 0.55 K, against 1.6 K in mean field. That state isn't the collinear order that was calculated. Couplings from small turns may not hold so far from the calculated order, so they suggest only that turning some spins would lower it. In two directions or three the order has next to no stiffness against a slow twist, since its couplings are weak there, or cancel. The Monte Carlo's figure then rests on what little holds the order together, and on the shape of the sample that was simulated, so it isn't given as a value. Whether and where the real crystal orders would also depend on quantum fluctuations and on the anisotropy, which is left out. The Curie–Weiss temperature is −3.9 K for these classical spins.", "In our tests this response put near neighbours' couplings up to about 4 meV too far in favour of the order that it started from. With couplings as weak as these, that can decide whether the order is stable, and raise its temperature and its magnons' energies and speeds."]}, "run_times": {"this_property": ["r²SCAN single point (30 atoms, 24 k-points, spin-polarised, light settings): 39 s on 16 vCPUs (Intel Xeon).", "r²SCAN single point with exchange couplings (30 atoms, 24 k-points, spin-polarised): 7.0 min on 32 vCPUs (Intel Xeon).", "UppASD, classical Heisenberg Monte Carlo temperature scan with the model's ground state (2 spins and 36 couplings per cell, supercells of some thousands of spins): 21 s on 16 vCPUs (Intel Xeon).", "Together these used 4.0 vCPU-hours."]}}